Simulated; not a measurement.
{"formula": "CsSnAsBr6", "space_group": "P312", "property": "spin–orbit splittings at the band edges", "method": {"name": "r²SCAN with spin–orbit coupling", "program": "dft", "known_error": "In our tests on 11 semiconductors with no atom heavier than tellurium, r²SCAN's split-off energies were typically 5% under the measured ones (in Carrier and Wei, arXiv:cond-mat/0403409), while its gaps are usually too narrow, and its spin splittings have had only one test against measurement (Sakano et al., arXiv:1205.3005)."}, "notes": ["The bands, and so the gap, were made self-consistent with spin–orbit coupling, with no atom moved.", "Coordinates of k are in the reciprocal axes of the conventional cell.", "The remaining notes are on the crystal's structure and ground state.", "The gap of a halide in r²SCAN+rVV10 is typically 25 to 35% too narrow, by our tests."], "caution": "Some of these results are doubtful; see the notes after them.", "structure": {"cell": {"a": 7.264, "c": 7.905}, "sites": [["Cs", "1a", 0, 0, 0], ["Sn", "1d", "1/3", "2/3", 0.5], ["As", "1f", "2/3", "1/3", 0.5], ["Br", "6l", 0.3805, 0.0325, 0.7014]], "relaxed_in": "r²SCAN+rVV10", "starting_structure": "a calculated one from the Alexandria database"}, "values": {"r²SCAN_gap_without_the_coupling_eV": 2.5, "r²SCAN_gap_with_the_coupling_eV": 2.42, "valence_top_at": "near k = (0.21, 0.17, 0.42)", "conduction_bottom_at": "A", "valence_spin_splitting_meV": 60, "conduction_spin_splitting_meV": 0, "conduction_spin_splitting_coefficient_α_eV_Å": 0.09}, "ground_state": {"method": "r²SCAN+rVV10", "program": "dft", "energy_above_hull_meV_per_atom": 120, "magnetic_order": "none"}, "notes_on_the_results": {"notes": ["Without the coupling, the conduction edge at A has three levels within 369 meV. With it, the second pair of levels there lies 358 meV higher than the first, and the third 491 meV higher. The closest fit to one threefold level has a split-off energy of 244 meV. That doesn't count as a value, since levels so far apart may be unrelated, and fit by chance.", "Without the coupling, the valence edge isn't a threefold level that lies clear of the other bands, so it gets no split-off energy.", "Spins at the valence edge: the band's two branches lie 60 meV apart. The edge is a valley away from the k-points at which time reversal makes them meet, so it has no linear coefficient. Of such points the band comes nearest to the edge at L, 50 meV lower, near which its branches part by 2αk, with α of 0.24 eV Å along [0 1 0], 0.15 along [2 1 0], and next to nothing at right angles to both.", "Spins at the conduction edge: the band's two branches lie within 1 meV of each other. Near A they part by 2αk, with a linear coefficient α of 0.09 eV Å across [0 0 1] and next to nothing along it. The spins point towards the point or away from it, in a radial pattern. Their component along any one axis makes up at most 50% of their squared length, with each direction of k weighted by its splitting squared. Rashba's pattern makes up 0% of the spins' squared length, with the same weights."]}, "run_times": {"this_property": ["r²SCAN single point, 2 runs (9 atoms): 11 s (48 k-points) and 12 s (5×5×5 k-mesh) on 4 vCPUs (Intel Xeon).", "r²SCAN single point with band energies, 2 runs (9 atoms, 48 k-points): 17 s (bands at 14 k-points) and 24 s (bands at 35 k-points) on 4 vCPUs (Intel Xeon).", "r²SCAN+SOC single point with band energies (9 atoms, 48 k-points, with a search for the band edges over many further k-points): 26 s on 16 vCPUs (Intel Xeon).", "Together these used 11 vCPU-minutes."]}}